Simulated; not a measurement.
{"formula": "Re", "space_group": "P6_3/mmc", "property": "dilute substitutional solute", "of": {"solute": "Mn"}, "method": {"name": "r²SCAN supercell, relaxed in a fixed cell and corrected for its strain", "program": "dft", "known_error": "In pure non-magnetic metals, plain r²SCAN missed 22 measured heats of solution by 0.13 eV on average and up to 0.5, 32 changes of volume by 0.6 Å³ and up to 3.8, with transition metals' the worst, and 18 bindings with a vacancy by 0.07 eV and up to 0.2, and all three heats at saturation were 0.3 to 0.7 eV too high."}, "notes": ["One atom of Mn took the place of one of Re in a supercell of 48 atoms that repeats every 9.6 Å, and the atoms were relaxed in the fixed cell.", "No site between the atoms was calculated. Each relaxation kept its starting symmetry, so a lower form with less would have been missed. Zero-point motion and the entropy of vibrations are left out.", "The values leave out spin–orbit coupling."], "caution": "The crystal's structure or ground state is in some doubt; see the notes after the results.", "values": {"replaces": "Re", "heat_of_solution_from_its_element_eV": 0.42, "heat_of_solution_at_saturation_eV": 0.47, "change_of_volume_Å3_per_solute_atom": -1.5, "solute_moment_μB": 3.0}, "structure": {"cell": {"a": 2.758, "c": 4.462}, "sites": [["Re", "2c", "1/3", "2/3", 0.25]], "relaxed_in": "r²SCAN", "starting_structure": "a measured one from the Crystallography Open Database"}, "ground_state": {"method": "r²SCAN", "program": "dft", "energy_above_hull_meV_per_atom": 0, "magnetic_order": "none"}, "notes_on_the_results": {"notes": ["Its heat of solution is 0.42 eV, counted from antiferromagnetic δ-Mn (space group Im-3m, lower in r²SCAN than its usual form). At saturation the heat is 0.47 eV, with a chemical potential, counted from the element at 0 K, of −0.05 eV for Mn, in equilibrium with solid ReMn from our own calculations. The higher that is, the less dissolves.", "Relaxing moves the nearest atoms: 12 Re by 0.01 Å inwards on average. By the cell's stress and the host's bulk modulus, each atom of Mn would shrink the crystal by 1.5 Å³, or 10% of a mean atom's volume. The Mn has a moment of 3.04 μB. A real solute's may fluctuate or be screened, which this calculation can't show, and its size and heat depend on it.", "The whole cell has a net moment of 2.4 μB.", "The remaining notes are on the crystal's structure and ground state.", "Learned potentials relaxed some other structures of this formula and put them higher, and DFT didn't calculate them, so one may still be lower."]}, "run_times": {"this_property": ["Choice of a supercell: 3 s on 16 vCPUs (Intel Xeon).", "r²SCAN single point, 3 runs (2 atoms, 5,184 k-points): 8 to 11 s each on 4 vCPUs, summing to 28 s.", "r²SCAN single point, 2 runs (48 atoms, spin-polarised): 31 s (25 k-points) and 3.2 min (6×6×6 k-mesh) on 16 vCPUs (AMD EPYC).", "r²SCAN relaxation in a fixed cell, 3 runs (48 atoms, 25 k-points): from 26 s (5 steps) to 85 s (spin-polarised, 6 steps) on 16 vCPUs (AMD EPYC), summing to 2.4 min.", "Together these used 99 vCPU-minutes.", "Its runs, timed or not, include those on the perfect crystal, but not any shared ones behind its elements' energies and its competing phases."]}}